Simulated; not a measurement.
{"material": "amorphous Zr₀.₉Si₀.₁O₁.₂₂N₀.₅₂ on 4H-SiC", "family": "amorphous insulators on GaN and silicon carbide", "design": {"channel": "4H-SiC", "host": "Zr", "guest": "Si", "share": 0.1, "nitrogen": 0.3}, "what": "one cell of amorphous Zr₀.₉Si₀.₁O₁.₂₂N₀.₅₂", "formula": "Zr34N20O46Si4", "method": "Quenched from the melt with the learned potential PET-MAD, which also gave the vibrations, and relaxed with its cell in r²SCAN (our DFT code). The gap with vibrations is from one snapshot, so its difference from the gap at rest is noisy. A gap is at Γ. It passes over one filled level for every 20 anions, and up to as many empty ones that are spread over fewer than ten atoms. The optical permittivity is from r²SCAN in VASP.", "check_against_measurements": {"summary": "Barriers for holes were compared with 18 photoemission values from three groups, mostly of simple oxides on GaN. A change of insulator within one group's values was 0.63 eV off, against 1.03 eV for predicting no change, but among the metal oxides alone it was hardly better than predicting no change. Barriers for electrons failed the same check (1.6 eV off, no better than no change), and oxynitrides, the interface's own dipole and the other properties are unchecked.", "properties": {"barrier for holes": {"bar": "missed, with an error in a change of 0.63 eV, where 0.5 was allowed and predicting no change gives 1.03", "least_change_taken_as_resolved": "0.65 eV"}}, "failed": {"barrier for electrons": "an error in a change of 1.63 eV, against a bar of 0.50 and 1.60 for predicting no change"}}, "known_limit": "Against 12 measured cases on GaN and SiC, ten of this method's conduction edges were within about 0.8 eV, as often high as low. MgO's was about 3 eV too low, and that of an oxide of Al and Ti 1.5 eV too high. So a change in the barrier for electrons between insulators was no better than predicting none.", "caveats": ["By our own rule, a cell is partly crystallised if its cations' strongest Bragg peak is over half a perfect crystal's. Glassy ones have 0.15 to 0.4 of it, and some lie between.", "The hybrid's gaps of these glasses can miss those of real films by about 2 eV either way. Silica's is 9.9 eV against a measured 8.9 (Afanas'ev and Stesmans, 2000), and MgO's barriers on GaN are 2.3 eV for holes and 0.1 for electrons, against a measured 1.2 and 2.8 (Supardan and colleagues, 2019)."], "quench_ps": 14.1, "partly_crystallised": false, "density_g_cm3": 5.015, "optical_permittivity_zz": 5.128, "gap_ev": {"r2scan": 3.263, "hse06": 4.082, "dielectric_dependent_pbe0": 4.395, "dielectric_dependent_pbe0_with_vibrations": 4.059}, "cations": {"Si": {"anions_around": 4.0, "median_bond_angstrom": 1.684}, "Zr": {"anions_around": 6.088, "median_bond_angstrom": 2.148}}, "largest_force_left_ev_angstrom": 0.03, "structure_from_learned_potential": {"lattice_angstrom": [[11.153, 0.0, 0.0], [0.0, 11.153, 0.0], [0.0, 0.0, 11.153]], "sites_fractional": [["N", 0.9268, 0.9881, 0.5144], ["Zr", 0.4106, 0.2907, 0.224], ["Zr", 0.618, 0.7173, 0.6856], ["O", 0.6459, 0.6791, 0.2591], ["Zr", 0.349, 0.8281, 0.427], ["O", 0.1574, 0.6459, 0.6486], ["O", 0.9597, 0.0374, 0.2449], ["Zr", 0.8714, 0.1666, 0.8979], ["O", 0.1545, 0.0618, 0.4132], ["O", 0.7302, 0.5747, 0.8737], ["Zr", 0.1151, 0.94, 0.2566], ["O", 0.8111, 0.7494, 0.0655], ["N", 0.2954, 0.9923, 0.2437], ["O", 0.4693, 0.7241, 0.797], ["Zr", 0.9301, 0.3297, 0.6363], ["Zr", 0.3439, 0.5902, 0.1534], ["O", 0.572, 0.3677, 0.0587], ["O", 0.5811, 0.3003, 0.2844], ["Zr", 0.1095, 0.9603, 0.5686], ["O", 0.15, 0.832, 0.416], ["O", 0.5563, 0.5481, 0.6314], ["Zr", 0.5775, 0.9969, 0.4955], ["N", 0.765, 0.0577, 0.7739], ["O", 0.5147, 0.5992, 0.0764], ["N", 0.6646, 0.8617, 0.5828], ["O", 0.7843, 0.313, 0.7965], ["O", 0.9683, 0.862, 0.956], ["O", 0.7626, 0.8684, 0.255], ["O", 0.6286, 0.4941, 0.3951], ["O", 0.3141, 0.5343, 0.7808], ["Zr", 0.315, 0.7232, 0.6955], ["Zr", 0.1304, 0.7377, 0.0208], ["Zr", 0.6422, 0.2078, 0.7148], ["O", 0.3474, 0.2693, 0.7921], ["O", 0.5687, 0.8634, 0.1115], ["N", 0.4344, 0.7195, 0.5441], ["O", 0.1433, 0.3476, 0.6705], ["Zr", 0.8897, 0.1269, 0.411], ["N", 0.0336, 0.7707, 0.1995], ["Zr", 0.6477, 0.9914, 0.9076], ["O", 0.455, 0.9401, 0.9119], ["O", 0.5581, 0.3748, 0.8252], ["N", 0.3452, 0.4405, 0.5288], ["N", 0.2888, 0.8888, 0.6201], ["O", 0.8161, 0.7295, 0.7084], ["Zr", 0.4448, 0.2788, 0.951], ["Si", 0.1733, 0.4079, 0.0637], ["O", 0.6687, 0.8136, 0.8634], ["Zr", 0.4548, 0.5581, 0.4493], ["Zr", 0.1282, 0.5085, 0.7909], ["Zr", 0.4961, 0.7522, 0.9778], ["O", 0.4308, 0.4763, 0.2737], ["Zr", 0.8743, 0.9278, 0.1128], ["Zr", 0.0961, 0.9508, 0.8554], ["N", 0.2983, 0.2395, 0.3577], ["Zr", 0.9043, 0.3748, 0.1773], ["O", 0.9652, 0.5055, 0.691], ["O", 0.4153, 0.1541, 0.0901], ["Zr", 0.683, 0.3228, 0.4382], ["Zr", 0.4334, 0.4248, 0.6922], ["N", 0.3243, 0.3895, 0.0807], ["N", 0.132, 0.3773, 0.921], ["N", 0.5193, 0.0656, 0.6656], ["N", 0.0279, 0.6355, 0.8934], ["Zr", 0.828, 0.9267, 0.6551], ["Zr", 0.6106, 0.4884, 0.2042], ["O", 0.8291, 0.2814, 0.3071], ["O", 0.7889, 0.2294, 0.5725], ["Si", 0.2927, 0.0887, 0.3639], ["O", 0.0919, 0.4809, 0.4431], ["O", 0.0816, 0.3423, 0.1549], ["Zr", 0.1941, 0.3408, 0.4892], ["Zr", 0.1104, 0.664, 0.3325], ["Zr", 0.7105, 0.4142, 0.9403], ["Si", 0.945, 0.5184, 0.425], ["Zr", 0.3667, 0.0145, 0.7428], ["Zr", 0.1574, 0.2231, 0.8222], ["N", 0.7745, 0.5069, 0.1252], ["N", 0.9547, 0.5319, 0.2738], ["N", 0.781, 0.0431, 0.0208], ["O", 0.2153, 0.8165, 0.8574], ["Zr", 0.3321, 0.9793, 0.0568], ["O", 0.6953, 0.106, 0.418], ["N", 0.3283, 0.7562, 0.058], ["Zr", 0.8353, 0.666, 0.222], ["N", 0.9499, 0.6692, 0.4573], ["N", 0.0124, 0.869, 0.7035], ["O", 0.5746, 0.161, 0.8912], ["O", 0.3923, 0.0263, 0.4515], ["Si", 0.622, 0.8253, 0.2436], ["O", 0.1774, 0.0731, 0.6995], ["O", 0.5652, 0.3072, 0.5797], ["O", 0.8441, 0.3051, 0.0162], ["O", 0.0149, 0.2487, 0.4892], ["Zr", 0.9825, 0.6848, 0.6358], ["O", 0.039, 0.1101, 0.9364], ["O", 0.5309, 0.8702, 0.3484], ["Zr", 0.8546, 0.7029, 0.895], ["O", 0.1529, 0.9319, 0.066], ["O", 0.9841, 0.2038, 0.7504], ["O", 0.1649, 0.5606, 0.1028], ["O", 0.8458, 0.4371, 0.4904], ["O", 0.265, 0.0728, 0.9046], ["N", 0.3055, 0.6676, 0.3263]]}, "structure_after_r2scan": {"lattice_angstrom": [[11.077, -0.227, 0.207], [-0.227, 11.332, -0.428], [0.207, -0.428, 11.181]], "sites_fractional": [["N", 0.9287, 0.9931, 0.5143], ["Zr", 0.4118, 0.2884, 0.2219], ["Zr", 0.6163, 0.7276, 0.6851], ["O", 0.6558, 0.6615, 0.2775], ["Zr", 0.3491, 0.8192, 0.4325], ["O", 0.1651, 0.6528, 0.6547], ["O", 0.9431, 0.0233, 0.2352], ["Zr", 0.8758, 0.1598, 0.8898], ["O", 0.1467, 0.057, 0.4014], ["O", 0.7381, 0.5671, 0.8873], ["Zr", 0.0977, 0.9315, 0.2515], ["O", 0.8262, 0.7354, 0.0775], ["N", 0.2713, 0.0007, 0.2141], ["O", 0.4716, 0.745, 0.8055], ["Zr", 0.9257, 0.3342, 0.6449], ["Zr", 0.35, 0.5747, 0.1531], ["O", 0.5676, 0.3642, 0.0588], ["O", 0.5817, 0.2958, 0.2829], ["Zr", 0.1132, 0.9672, 0.5588], ["O", 0.1527, 0.834, 0.4095], ["O", 0.5611, 0.5591, 0.6307], ["Zr", 0.578, 0.9912, 0.4878], ["N", 0.7612, 0.059, 0.7715], ["O", 0.5229, 0.6018, 0.0881], ["N", 0.6636, 0.8667, 0.5846], ["O", 0.7887, 0.3082, 0.7954], ["O", 0.9078, 0.8919, 0.9478], ["O", 0.7739, 0.851, 0.2866], ["O", 0.6303, 0.486, 0.402], ["O", 0.3199, 0.5535, 0.7793], ["Zr", 0.3182, 0.7438, 0.7062], ["Zr", 0.1363, 0.7164, 0.0442], ["Zr", 0.6371, 0.2095, 0.7115], ["O", 0.3431, 0.2978, 0.7801], ["O", 0.6155, 0.8415, 0.1292], ["N", 0.4315, 0.7216, 0.5546], ["O", 0.137, 0.3615, 0.6704], ["Zr", 0.8867, 0.1253, 0.4159], ["N", 0.0371, 0.7501, 0.2102], ["Zr", 0.64, 0.9989, 0.9088], ["O", 0.4717, 0.9339, 0.9814], ["O", 0.5617, 0.3676, 0.8262], ["N", 0.3515, 0.4375, 0.5344], ["N", 0.2841, 0.8947, 0.6072], ["O", 0.8119, 0.7323, 0.7077], ["Zr", 0.431, 0.276, 0.941], ["Si", 0.1688, 0.4029, 0.0604], ["O", 0.6729, 0.8129, 0.8812], ["Zr", 0.4576, 0.5565, 0.4557], ["Zr", 0.1379, 0.517, 0.7872], ["Zr", 0.5022, 0.7526, 0.9925], ["O", 0.4316, 0.4721, 0.2757], ["Zr", 0.8216, 0.9308, 0.1171], ["Zr", 0.0721, 0.9168, 0.8693], ["N", 0.3003, 0.2321, 0.3562], ["Zr", 0.9019, 0.3624, 0.178], ["O", 0.965, 0.5129, 0.7063], ["O", 0.4101, 0.1606, 0.0862], ["Zr", 0.6826, 0.3217, 0.4361], ["Zr", 0.4422, 0.4318, 0.6935], ["N", 0.3195, 0.3852, 0.0772], ["N", 0.1265, 0.3924, 0.9156], ["N", 0.5131, 0.0745, 0.6424], ["N", 0.0441, 0.6876, 0.8854], ["Zr", 0.8301, 0.9257, 0.6506], ["Zr", 0.6147, 0.4828, 0.2094], ["O", 0.8332, 0.2733, 0.311], ["O", 0.7873, 0.2271, 0.568], ["Si", 0.2881, 0.0822, 0.3475], ["O", 0.0973, 0.4725, 0.4396], ["O", 0.0762, 0.3258, 0.1418], ["Zr", 0.1946, 0.3375, 0.4876], ["Zr", 0.1163, 0.6556, 0.3381], ["Zr", 0.7141, 0.4094, 0.9464], ["Si", 0.9504, 0.5096, 0.4305], ["Zr", 0.3477, 0.036, 0.7188], ["Zr", 0.1571, 0.2322, 0.8099], ["N", 0.7806, 0.4956, 0.1289], ["N", 0.9528, 0.5203, 0.2807], ["N", 0.7574, 0.0602, 0.0277], ["O", 0.264, 0.9009, 0.8417], ["Zr", 0.3148, 0.0018, 0.0313], ["O", 0.6941, 0.0978, 0.4086], ["N", 0.324, 0.7242, 0.0478], ["Zr", 0.85, 0.6594, 0.2304], ["N", 0.9633, 0.6598, 0.4701], ["N", 0.0165, 0.8745, 0.6958], ["O", 0.5517, 0.1497, 0.8739], ["O", 0.3874, 0.0145, 0.4208], ["Si", 0.6359, 0.8014, 0.263], ["O", 0.2011, 0.1112, 0.6558], ["O", 0.5706, 0.3136, 0.5863], ["O", 0.8445, 0.2988, 0.0103], ["O", 0.0147, 0.2498, 0.4923], ["Zr", 0.9881, 0.6849, 0.6467], ["O", 0.0489, 0.0945, 0.9061], ["O", 0.5297, 0.8474, 0.3554], ["Zr", 0.8412, 0.7126, 0.8986], ["O", 0.1346, 0.9033, 0.0517], ["O", 0.9856, 0.2071, 0.7438], ["O", 0.1595, 0.5476, 0.1198], ["O", 0.8492, 0.4336, 0.5016], ["O", 0.2895, 0.1274, 0.8968], ["N", 0.3072, 0.6576, 0.3314]]}, "run_times": ["r²SCAN and HSE06 on the channel's crystal in our DFT code (8 atoms): 8 s on 16 vCPUs (Intel Xeon).", "melt, quench and vibrations of the glass with PET-MAD, 6 runs (104 atoms): 946 to 2,155 s each on 4 vCPUs (AMD EPYC, Intel Xeon).", "r²SCAN relaxation of the glass in our DFT code, 6 runs (104 atoms): 159 to 1,494 s each on 16 vCPUs (AMD EPYC, Intel Xeon).", "levels of the glass in our DFT code, once with HSE06 and twice with dielectric-dependent PBE0, 6 runs (104 atoms): 212 to 431 s each on 16 vCPUs (AMD EPYC).", "melt and quench of the insulator on the channel with PET-MAD, 10 runs (277 atoms): 911 to 1,389 s each on 16 vCPUs (AMD EPYC, Intel Xeon).", "r²SCAN relaxation of the stack in our DFT code, 10 runs (373 atoms): 162 to 456 s each on 16 vCPUs (AMD EPYC, Intel Xeon)."]}